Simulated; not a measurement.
{"title": "NH₃(g) → NH₂* + H*, at an adatom and the nearest rest atom (bare Al and bare Al) on AlN(0001)-2×2 with Al adatoms", "sort": "dissociative adsorption", "process": "epitaxy on AlN from the vapour, or its doping, pretreatment or contamination", "equation": "NH₃(g) → NH₂* + H*", "surface": "AlN(0001)-2×2 with Al adatoms: the face that ends in Al, with one adatom over a second-layer atom (the T4 site) and one rest atom in each 2×2 unit. It is clean. The site is an adatom and the nearest rest atom (Al and Al), which are bare. In the equation, * marks a group on the surface.", "molecules": ["ammonia"], "series": [{"series": "dissociative adsorption, as the crystal changes (reaction: NH₃(g) → NH₂* + H*; face: (0001)-2×2 with metal adatoms; cover of the other sites: none; site: an adatom and the nearest rest atom)", "what_changes": "the crystal", "here": "AlN, at an adatom and the nearest rest atom (bare Al and bare Al)"}, {"series": "dissociative adsorption, as the reaction changes (crystal: AlN; face: (0001)-2×2 with metal adatoms; cover of the other sites: none; at an adatom and the nearest rest atom (bare Al and bare Al))", "what_changes": "the reaction", "here": "NH₃(g) → NH₂* + H*"}, {"series": "dissociative adsorption, as the face changes (reaction: NH₃(g) → NH₂* + H*; crystal: AlN; cover of the other sites: none)", "what_changes": "the face", "here": "(0001)-2×2 with metal adatoms, at an adatom and the nearest rest atom (bare Al and bare Al)"}], "method": {"slab": "The slab has 8 atomic layers, and was built at the bulk's r²SCAN+rVV10 lattice constants. Its lowest two layers are held, as is the underside's ending of H on three dangling bonds in four and BF₃ on the fourth. The top's reconstruction and cover were chosen, and weren't tested against others. For this record DFT relaxed all but the 45 held atoms of the slab's 120 (Al₅₁B₃N₄₈H₉F₉), in a periodic cell of 10.75 by 10.75 Å at 120° (1.00 nm²) that is 27.5 Å high. Any DFT that went into making the slab beforehand, as for its lattice constants, was done in our DFT code, another plane-wave PAW code.", "dft": "Plane-wave PAW DFT in VASP 6.6.1, with a cutoff of 500 eV, a 2×2 mesh of k-points shifted from Γ by 0.5 and 0.5 of a step, Gaussian smearing of 0.02 eV and a dipole correction. Each gas is one molecule in a box, at the same cutoff. The PAW datasets are VASP's Al, B_GW, F_GW_new, H_GW and N_GW_new, whose projectors are applied in real space on slabs. Structures were converged on r²SCAN+rVV10's own forces, to 0.03 eV/Å unless a doubt says otherwise, by our optimiser, in which a learned potential only chooses the next point. Each energy is then a single point from a fresh start, with its total moment held at a whole number. Where a closed shell on a slab had orbitals that polarise easily, or a narrow gap, a start with opposed moments was tried too, and a triplet if that won, if the gap was narrow or, in r²SCAN+rVV10, if one atom had filled and empty levels close together. A molecule with a small gap was tried at other total moments. Other methods began from r²SCAN+rVV10's moments, and on a slab kept an open shell's total. The lowest state is given, and that search can miss a lower one. The values in HSE06-D3(BJ), rev-vdW-DF2 and RPBE are such single points on r²SCAN+rVV10's structures, and not those methods' own minima or saddles. RPBE has no dispersion term, so can put a state that dispersion binds, as it does a large adsorbed molecule, far too high. Short launches in RPBE start each run, seed its spins, and print the charges of r²SCAN+rVV10's orbitals, which they then hold still. Their energies and forces, of which VASP can warn, aren't used.", "search": "Paths were searched with the potential PET-MAD (PET-MAD-S 1.6, learned from r²SCAN without spin), with D3(BJ) added. From 2 choices of reacting atoms it relaxed 98 poses with the bonds half made, tried to climb from 4 of them to saddles, and drove the bonds from 10 other starts, and found 12 paths, repeats included. The choices were of these sorts: NH₂ goes to the Al adatom and H to the Al rest atom; NH₂ goes to the Al rest atom and H to the Al adatom. 3 of the lowest paths were then tried in DFT. The record gives one that runs downhill from the gas if there is one, and otherwise the lowest, preferring those without side reactions. Each saddle has a negative curvature in DFT, and was followed down on both sides. A lower path, or another reaction altogether, may exist. Any barrier between the gas and the path's start wasn't searched for in DFT.", "zero_point_terms": "They are harmonic, from the vibrations of 12 atoms at and around the reacting bonds, with all the others held. Each is for r²SCAN+rVV10's own states, and needn't suit a method whose value is between others. DFT's are from central differences of 0.03 Å, which soften the turning of an X–H, so that a free H₂'s or HF's reads up to about 200i cm⁻¹. "}, "known_errors": ["This sort of step missed our check against measurements. Against 3 measured activation energies of hydrides' and HCl's sticking on Si(001) and Ge(001), with zero-point terms added and the lowest of our mechanisms for each, r²SCAN+rVV10 was off by 0.33 eV on average (98% of their mean size), and too low in each. On the same structures the error was 0.26 eV (77%) in HSE06-D3(BJ), 0.21 eV (62%) in rev-vdW-DF2, 0.19 eV (57%) in RPBE. An apparent activation energy of sticking is only a rough measure of the saddle's energy from the gas. These checks, and any counts of repeated searches, are from calculations in our DFT code, another code. On our DFT code's structures for 81 cases, VASP's barriers and energies differed from that code's by a mean 0.016 eV in r²SCAN+rVV10 (1.4% of their mean size), by 0.009 eV or less in HSE06-D3(BJ) and RPBE (under 1%), and by 0.031 eV in rev-vdW-DF2 (3%). In the 38 quickest of 64 cases that were repeated whole, r²SCAN+rVV10's values differed by a median 0.013 eV (1%). But three of those searches ended with another path or site, and had values up to fourfold, or 1.5 eV, apart.", "In 94 random steps of this kind, a second search with two to four times the tries found a path more than 0.1 eV lower, or one with no barrier, in 6, where barriers averaged 1.0 eV. Six slower ones hadn't ended, and neither search can find a mechanism that wasn't among its routes.", "In our DFT code, a finer k-mesh moved barriers and reaction energies by under 0.01 eV on average (under 1%), and by 0.17 eV at most.", "Energies are electronic ones, extrapolated to no smearing, with no zero-point, thermal or entropy terms and no spin–orbit coupling. They hold for this slab and coverage, and the slab's size wasn't varied for this case."], "doubts": ["Some of these results are doubtful; see the notes after them."], "reacting_bonds": {"site_and_mechanism": "NH₂ goes to the Al rest atom and H to the Al adatom", "bonds_to_form": ["N121–Al3", "H122–Al119"], "bonds_to_break": ["N121–H122"]}, "outcome": "One saddle was found on the path.", "values": [{"quantity": "barrier", "definition": "The energy of the saddle less that of the path's start.", "eV": {"r²SCAN+rVV10": 0.92, "HSE06-D3(BJ)": 1.04, "rev-vdW-DF2": 0.85, "RPBE": 0.92}, "agreement": "The slab's 3 methods with dispersion span 0.19 eV, or 21% of r²SCAN+rVV10's value.", "zero_point_term_to_add_eV": {"r²SCAN+rVV10": -0.2}}, {"quantity": "saddle's energy from the gas", "definition": "The energy of the saddle less that of the reactants apart. It's negative where the saddle lies below the gas's level.", "eV": {"r²SCAN+rVV10": -1.21, "HSE06-D3(BJ)": -1.15, "rev-vdW-DF2": -1.09, "RPBE": -0.48}, "agreement": "The slab's 3 methods with dispersion agree on the sign, and span 0.12 eV, or 10% of r²SCAN+rVV10's value. RPBE, without dispersion, has the same sign as r²SCAN+rVV10.", "zero_point_term_to_add_eV": {"r²SCAN+rVV10": -0.09}}, {"quantity": "reverse barrier", "definition": "The energy of the saddle less that of the path's end.", "eV": {"r²SCAN+rVV10": 0.9, "HSE06-D3(BJ)": 0.94, "rev-vdW-DF2": 0.87, "RPBE": 0.85}, "agreement": "The slab's 3 methods with dispersion span 0.07 eV, or 8% of r²SCAN+rVV10's value.", "zero_point_term_to_add_eV": {"r²SCAN+rVV10": -0.06}}, {"quantity": "adsorption energy", "definition": "The energy of the path's start less that of the reactants apart. It's negative where the gas binds, before it reacts. Only places near the reacting sites were searched.", "eV": {"r²SCAN+rVV10": -2.12, "HSE06-D3(BJ)": -2.2, "rev-vdW-DF2": -1.94, "RPBE": -1.4}, "agreement": "The slab's 3 methods with dispersion agree on the sign, and span 0.26 eV, or 12% of r²SCAN+rVV10's value. RPBE, without dispersion, has the same sign as r²SCAN+rVV10.", "zero_point_term_to_add_eV": {"r²SCAN+rVV10": 0.12}}, {"quantity": "reaction energy", "definition": "The energy of the path's end less that of the reactants apart. It's negative where the step releases energy. The product is the minimum in which this path ends, and may not be the lowest.", "eV": {"r²SCAN+rVV10": -2.11, "HSE06-D3(BJ)": -2.1, "rev-vdW-DF2": -1.96, "RPBE": -1.33}, "agreement": "The slab's 3 methods with dispersion agree on the sign, and span 0.15 eV, or 7% of r²SCAN+rVV10's value. RPBE, without dispersion, has the same sign as r²SCAN+rVV10.", "zero_point_term_to_add_eV": {"r²SCAN+rVV10": -0.03}}, {"quantity": "reaction energy to the lowest product found", "definition": "The same equation's energy, to the lowest product of a separate search over sites and conformers, which a learned potential proposed and DFT relaxed. No path to that product was calculated. This case's series take this value. Its route or site, before it relaxed: NH₂ goes to the Al rest atom and H to the Al adatom. In it Al3 is bonded to N13, N15, N17 and N121; Al119 is bonded to H122, N121 and Al1; N121 is bonded to H123, H124, Al3 and Al119; H122 is bonded to Al6 and Al119. Its total moment in r²SCAN+rVV10 is 2.0 μB, unlike that of the path's end.", "eV": {"r²SCAN+rVV10": -2.62, "HSE06-D3(BJ)": -2.49, "rev-vdW-DF2": -2.29, "RPBE": -1.71}, "agreement": "The slab's 3 methods with dispersion agree on the sign, and span 0.33 eV, or 13% of r²SCAN+rVV10's value. RPBE, without dispersion, has the same sign as r²SCAN+rVV10."}], "rate_constants": {"about": "log₁₀ of rates in s⁻¹ over one saddle at one site, by harmonic transition-state theory. Each takes its method's energies, and r²SCAN+rVV10's quantum vibrations of the atoms that the zero-point terms cover, with those under 50 cm⁻¹ raised to that. The spread is that of the methods with dispersion. It isn't the whole error, since tunnelling, other paths, anharmonic motion and the other atoms' entropy are left out. None is given where a barrier is too low for the theory, or from a molecule that the method binds by under 3kT. They haven't been checked against measurements, and aren't rates of growth or etching.", "tables": [{"of": "From the path's start over the saddle. The molecule can desorb instead, so this doesn't rank gases by how readily they react.", "rates": [{"celsius": 1100, "log10_per_second": {"r²SCAN+rVV10": 10.0, "HSE06-D3(BJ)": 9.6, "rev-vdW-DF2": 10.3, "RPBE": 10.0}, "spread_in_decades": 0.7}, {"celsius": 1350, "log10_per_second": {"r²SCAN+rVV10": 10.5, "HSE06-D3(BJ)": 10.1, "rev-vdW-DF2": 10.7, "RPBE": 10.5}, "spread_in_decades": 0.6}, {"celsius": 1600, "log10_per_second": {"r²SCAN+rVV10": 10.9, "HSE06-D3(BJ)": 10.5, "rev-vdW-DF2": 11.0, "RPBE": 10.8}, "spread_in_decades": 0.5}]}, {"of": "Backwards from the path's end over the saddle.", "rates": [{"celsius": 1100, "log10_per_second": {"r²SCAN+rVV10": 9.6, "HSE06-D3(BJ)": 9.4, "rev-vdW-DF2": 9.7, "RPBE": 9.8}, "spread_in_decades": 0.3}, {"celsius": 1350, "log10_per_second": {"r²SCAN+rVV10": 10.1, "HSE06-D3(BJ)": 9.9, "rev-vdW-DF2": 10.2, "RPBE": 10.2}, "spread_in_decades": 0.3}, {"celsius": 1600, "log10_per_second": {"r²SCAN+rVV10": 10.4, "HSE06-D3(BJ)": 10.3, "rev-vdW-DF2": 10.5, "RPBE": 10.6}, "spread_in_decades": 0.2}]}]}, "notes": ["HSE06-D3(BJ)'s exact exchange is on VASP's coarser grid (PRECFOCK = Fast). "], "states": {"about": "All of these are r²SCAN+rVV10's, unless a key names another method. An atom's number is its place in the cell, and a bonded neighbour is any atom within about 1.3 times the sum of the covalent radii, which at a saddle can be a mere contact. Energies count from the surface before the step, with any arriving gas far away. An imaginary wavenumber is from DFT's curvature along a direction that the optimiser's model gave, so its size is roughly a lower limit. Stiff vibrations are the harmonic ones above 1300 cm⁻¹, of the atoms around the reacting bonds alone. A slab's gap and edges are those of the whole thin slab at its k-points, surface states and underside included, so they aren't the material's own. Those points omit Γ, so they can overstate even the slab's gap, and serve only to compare states. Where a molecule has no bound empty level, its LUMO is a state of its box. The dipole is the whole cell's, and is positive where its positive end is on top. Bader's charges are from VASP's smooth valence density, in basins that critic2 found, and in tests lay up to 0.23 e from those of our DFT code (about 6% of Si's, and 10% of H's). Bader's charges are left out where their basins were doubtful, and on a slab with covalent bonds between like atoms, where their signs can mislead. Hirshfeld's are on another scale, and are usually several times smaller. ", "in_order": [{"state": "the surface before the step", "is": "a minimum", "bonded_neighbours_Å": {"Al3": "N17 1.86, N13 1.86, N15 1.86", "Al119": "Al6 2.53, Al4 2.53, Al1 2.53"}, "hirshfeld_charges_e": {"Al3": 0.49, "Al119": -0.02}, "gap_eV": {"r²SCAN+rVV10": 1.51, "HSE06-D3(BJ)": 1.88}, "band_edges_from_the_vacuum_eV": {"r²SCAN+rVV10": {"highest_filled": -4.51, "lowest_empty": -3.0}, "HSE06-D3(BJ)": {"highest_filled": -4.66, "lowest_empty": -2.78}}, "dipole_e_Å": 0.69}, {"state": "the arriving gas", "is": "a molecule of NH₃", "lengths_Å": {"N121–H122": 1.01}, "stiff_vibrations_per_cm": [1666, 1666, 3452, 3574, 3576], "bonded_neighbours_Å": {"N121": "H123 1.01, H124 1.01, H122 1.01", "H122": "N121 1.01"}, "bader_charges_e": {"N121": -1.25, "H122": 0.42}, "hirshfeld_charges_e": {"N121": -0.3, "H122": 0.1}, "homo_lumo_gap_eV": {"r²SCAN+rVV10": 6.2, "HSE06-D3(BJ)": 6.75}}, {"state": "the path's start", "is": "a minimum", "energy_eV": -2.12, "lengths_Å": {"N121–Al3": 1.95, "H122–Al119": 2.84, "N121–H122": 1.03}, "stiff_vibrations_per_cm": [1564, 1566, 3251, 3352, 3353], "bonded_neighbours_Å": {"Al3": "N15 1.89, N17 1.89, N13 1.89, N121 1.95", "Al119": "Al4 2.49, Al6 2.55, Al1 2.56", "N121": "H123 1.03, H122 1.03, H124 1.03, Al3 1.95", "H122": "N121 1.03"}, "hirshfeld_charges_e": {"Al3": 0.41, "Al119": -0.05, "N121": -0.18, "H122": 0.1}, "gap_eV": {"r²SCAN+rVV10": 1.48, "HSE06-D3(BJ)": 1.88}, "dipole_e_Å": 0.88}, {"state": "the saddle", "is": "a saddle", "energy_eV": -1.21, "lengths_Å": {"N121–Al3": 1.86, "H122–Al119": 1.92, "N121–H122": 1.57}, "angles_deg": {"H122–N121–Al3": 95, "N121–H122–Al119": 144}, "imaginary_wavenumber_per_cm": 1161, "stiff_vibrations_per_cm": [1518, 3435, 3537], "bonded_neighbours_Å": {"Al3": "N121 1.86, N15 1.91, N17 1.92, N13 1.92", "Al119": "H122 1.92, Al4 2.50, Al6 2.54, Al1 2.63", "N121": "H124 1.02, H123 1.02, Al3 1.86", "H122": "Al119 1.92"}, "hirshfeld_charges_e": {"Al3": 0.4, "Al119": 0.04, "N121": -0.27, "H122": -0.03}, "gap_eV": {"r²SCAN+rVV10": 1.41, "HSE06-D3(BJ)": 1.81}, "dipole_e_Å": 0.83}, {"state": "the path's end", "is": "a minimum", "energy_eV": -2.11, "lengths_Å": {"N121–Al3": 1.81, "H122–Al119": 1.76, "N121–H122": 2.95}, "stiff_vibrations_per_cm": [1477, 1533, 3492, 3582], "bonded_neighbours_Å": {"Al3": "N121 1.81, N17 1.93, N15 1.93, N13 1.94", "Al119": "H122 1.76, Al4 2.51, Al6 2.52, Al1 2.81", "N121": "H123 1.01, H124 1.01, Al3 1.81", "H122": "Al1 1.71, Al119 1.76"}, "hirshfeld_charges_e": {"Al3": 0.39, "Al119": 0.15, "N121": -0.36, "H122": -0.12}, "gap_eV": {"r²SCAN+rVV10": 1.19, "HSE06-D3(BJ)": 1.64}, "dipole_e_Å": 0.77, "other_bonds_since_the_reactants": "Al1–H122 formed"}]}, "structures": {"about": "Positions in Å of the reacting groups and the atoms that hold them, with the vacuum along +z. The slab is periodic in its plane, so two bonded atoms may be printed a cell apart. The minima and saddles are r²SCAN+rVV10's.", "the path's start": "Al1 3.61 0.02 16.15; Al3 0.90 1.55 16.08; Al4 6.26 1.55 16.14; Al6 3.61 3.08 16.15; N13 1.80 -0.01 15.52; N15 -0.91 1.55 15.52; N17 1.80 3.11 15.52; Al119 4.57 1.56 17.96; N121 0.89 1.55 18.03; H122 1.78 1.17 18.38; H123 0.12 0.98 18.38; H124 0.78 2.51 18.37", "the saddle": "Al1 3.58 0.04 16.11; Al3 0.89 1.55 16.16; Al4 6.27 1.52 16.10; Al6 3.60 3.12 16.11; N13 1.80 -0.01 15.50; N15 -0.91 1.55 15.52; N17 1.80 3.11 15.52; Al119 4.58 1.65 17.94; N121 1.27 1.42 17.98; H122 2.78 1.01 17.79; H123 0.78 0.70 18.50; H124 1.29 2.28 18.53", "the path's end": "Al1 3.57 0.02 16.04; Al3 0.89 1.55 16.22; Al4 6.31 1.52 16.12; Al6 3.55 3.12 16.10; N13 1.79 -0.01 15.50; N15 -0.91 1.55 15.52; N17 1.77 3.11 15.50; Al119 4.61 1.78 17.96; N121 1.21 1.54 18.00; H122 3.83 0.22 17.71; H123 0.87 0.77 18.57; H124 1.11 2.40 18.52"}, "notes_on_the_results": {"doubts": ["The single point of the lowest product has a force of 0.10 eV/Å, where the run that made its structure had 0.03.", "In the lowest product the surface's own Al4–Al119 and Al6–Al119 parted too. The equation doesn't show that, and its energy includes it."]}, "run_times": ["relaxations with the learned potential PET-MAD and D3(BJ) (120 atoms): 44 s on 8 vCPUs (AMD EPYC).", "search for the step's paths with the learned potential PET-MAD and D3(BJ) (124 atoms): 3,655 s on 16 vCPUs (AMD EPYC).", "r²SCAN+rVV10 relaxation in VASP, with the learned potential PET-MAD choosing the steps, 5 runs (120 to 124 atoms): 1,085 to 3,321 s each on 32 vCPUs (AMD EPYC).", "r²SCAN+rVV10 single point in VASP, after a rough start in RPBE, 8 runs (120 to 124 atoms): 364 to 2,839 s each on 32 vCPUs (AMD EPYC, Intel Xeon).", "r²SCAN+rVV10 relaxation of a molecule in VASP, with the learned potential PET-MAD choosing the steps (4 atoms): 162 s on 8 vCPUs (AMD EPYC).", "r²SCAN+rVV10 single point of a molecule in VASP, after a rough start in RPBE (4 atoms): 117 s on 8 vCPUs (AMD EPYC).", "r²SCAN+rVV10 search for saddles and their ends in VASP, with the learned potential PET-MAD choosing the steps (124 atoms): 10,475 s on 32 vCPUs (AMD EPYC).", "rev-vdW-DF2 single point of a molecule in VASP, after a rough start in RPBE (4 atoms): 45 s on 8 vCPUs (AMD EPYC).", "RPBE single point of a molecule in VASP, after a rough start in RPBE (4 atoms): 24 s on 8 vCPUs (AMD EPYC).", "HSE06-D3(BJ) single point of a molecule in VASP, after a rough start in RPBE (4 atoms): 23 s on 8 vCPUs (AMD EPYC).", "rev-vdW-DF2 single point in VASP, after a rough start in RPBE, 4 runs (120 to 124 atoms): 237 to 456 s each on 16 vCPUs (AMD EPYC).", "RPBE single point in VASP, after a rough start in RPBE, 4 runs (120 to 124 atoms): 203 to 315 s each on 16 vCPUs (AMD EPYC, Intel Xeon).", "HSE06-D3(BJ) single point in VASP, after a rough start in RPBE, 5 runs (120 to 124 atoms): 1,385 to 3,800 s each on 32 vCPUs (AMD EPYC, Intel Xeon).", "r²SCAN+rVV10 force constants by finite differences in VASP, 4 runs (120 to 124 atoms): 6,438 to 10,454 s each on 32 vCPUs (AMD EPYC).", "r²SCAN+rVV10 force constants by finite differences in VASP (4 atoms): 715 s on 8 vCPUs (AMD EPYC).", "search for the lowest product with the learned potential PET-MAD and D3(BJ) (124 atoms): 264 s on 16 vCPUs (Intel Xeon).", "rev-vdW-DF2 single point in VASP, after a rough start in RPBE (124 atoms): 706 s on 32 vCPUs (AMD EPYC).", "RPBE single point in VASP, after a rough start in RPBE (124 atoms): 408 s on 32 vCPUs (AMD EPYC)."]}